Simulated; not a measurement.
{"formula": "FeNbTe2", "space_group": "P2_1/c", "property": "optical response and colour of a metal", "method": {"name": "r²SCAN+rVV10", "program": "dft", "known_error": "In our tests on 21 metals, its reflectance near 633 nm missed the measured one by 4 percentage points in the median, but by 19 to 28 in copper, TiN and AuAl₂, and in an earlier test by 38 in VN."}, "notes": ["The spectrum is that of independent particles, without local fields or spin–orbit coupling. The free electrons' damping isn't calculated, but taken as 0.1 eV. The transitions between bands are smeared by 0.1 eV, and their lifetimes, which would smooth peaks and dips, are left out.", "A reflectance is a flat surface's at normal incidence, and the colour is that of its mirror reflection in daylight. They and ε are means over polarisations. The film is free-standing and has that mean ε, and the sunlight is AM1.5G. The sphere is far smaller than the wavelength, and a value for a range is a mean over photon energy.", "These are the figures of the magnetic order that is given, and can change much with that order. The plasma energy and colour can be far off if the moments are false. Local fields would change ε most for light polarised perpendicular to its layers.", "The remaining notes are on the crystal's structure and ground state.", "r²SCAN+rVV10 can give a metal moments that are too large, or that the real one lacks, and can choose the wrong order.", "r²SCAN puts the magnetic metals Cr, Fe and Co too low in energy beside many of their compounds, so this crystal's energy above the hull may be too high."], "caution": "The crystal's structure or ground state is in some doubt; see the notes after the results.", "values": {"unscreened_plasma_energy_of_free_electrons_eV": null, "polarisation_of_plasmon_and_onset": "none, as they are those of the mean ε", "lowest_plasmon_eV": null, "interband_onset_eV": null, "reflectance_percent": {"450 nm": 41, "550 nm": 41, "633 nm": 41, "650 nm": 41}, "permittivity_at_633_nm": {"ε1": 9.7, "ε2": 13}, "interband_ε2": {"0.5 eV": 19, "0.75 eV": 20, "1 eV": 14, "1.25 eV": 13, "1.5 eV": 14, "2 eV": 13, "3 eV": 13, "5 eV": 8.5}, "colour_CIELAB": {"L*": 70, "a*": 0, "b*": 0, "C*": 1}, "sunlight_absorbed_by_an_opaque_piece_percent": 58, "daylight_through_a_10_nm_film_percent": 32, "width_of_hyperbolic_range_eV": 0.0, "absorption_of_a_small_sphere_in_water_um2_per_um3": {"400 to 700 nm": 11, "700 to 1350 nm": 4.4}, "mean_interband_ε2_from_800_to_2500_nm": 16}, "structure": {"cell": {"a": 7.404, "b": 6.357, "c": 8.1, "beta": 92.94}, "sites": [["Fe", "4e", 0.1066, 0.1394, 0.4933], ["Nb", "4e", 0.0216, 0.5277, 0.6913], ["Te", "4e", 0.2297, 0.7514, 0.9682], ["Te", "4e", 0.3092, 0.2394, 0.7534]], "relaxed_in": "r²SCAN+rVV10", "starting_structure": "a measured one from the Crystallography Open Database"}, "ground_state": {"method": "r²SCAN+rVV10", "program": "dft", "energy_above_hull_meV_per_atom": 50, "magnetic_order": "ferrimagnetic", "kind_of_order_is_decided_in_this_method": false}, "notes_on_the_results": {"notes": ["In this method it is a semimetal, whose few free carriers depend on how the Fermi level is smeared. Their plasma energy comes out about 1.3 eV (1.6 along b, 1.4 along c and 0.7 perpendicular to the bc plane), which is too rough to count as a value, and the plasmon gets none either.", "The mean ε₂ of the transitions between bands is already over 1 at 0.3 eV, the lowest energy that is looked at, so no onset is given.", "At 633 nm, by axis, ε is 7.5 + 15i along b, 9.8 + 14i at 28° from c and 12 + 10i at 31° from a. Depending on the polarisation, the reflectance runs from 34 to 46%, a contrast of 12 points.", "The absorption of a small sphere of it in water has no strong, clear peak between 0.5 and 5 eV, but rises to 50 μm² per μm³ by 5 eV. The sphere's plasmon needs ε₁ near −3.5 and a small ε₂.", "From 4.74 eV to 8 eV, the highest that is looked at, ε₁ is negative for one polarisation and positive for another, and that is the widest of several such stretches. But to count as hyperbolic it has to be larger in size than ε₂ in both, and no such range is 0.05 eV wide. Within that stretch it comes nearest at 7.86 eV, where ε is −1.0 + 6.8i at 23° from a and 0.85 + 5.6i at 20° from c.", "The remaining notes are on the crystal's structure and ground state.", "The magnetic order is undecided, since the lowest states are too close to rank with confidence."]}, "run_times": {"this_property": ["r²SCAN+rVV10 single point with independent-particle optics (16 atoms, 240 k-points, 146 empty bands, spin-polarised): 4.6 h on 16 vCPUs (AMD EPYC)."]}}